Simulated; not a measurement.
{"material": "amorphous SiO₂/largely crystalline HfO₂ with an oxide layer of 75% V and 25% Sr", "family": "dipole layers between amorphous silica and largely crystalline hafnia", "design": {"dopant": "V", "codopant": "Sr", "share": 25}, "added_cations_1e14_per_cm2": {"Sr": 1.81, "V": 5.44}, "method": "Learned potentials made this structure. NEP89 quenched the two films, and PET-MAD relaxed them, and then, with every mass set to 25 u, melted the middle of the stack at 5000 K, held it at 3200 K for 4.5 ps, cooled it to 1400 K in 9 ps and then to 100 K, and relaxed it. r²SCAN at 500 eV (PAW, Γ point, dipole correction) then relaxed it for up to 12 steps, towards 0.12 eV/Å. Atoms tagged 0 stayed where the potentials put them, and those tagged 2 moved as one body. The undoped stacks' and crystalline oxides' values were calculated beforehand in the DFT code, with the same PAW files. A threshold shift is the vacuum step of a blank, which is the same stack with a layer of HfO₂, less this stack's.", "check_against_measurements": "This method missed its check: for six elements, differences between mean shifts were 0.32 V off, where 0.25 was allowed and predicting no change gives 0.44. That supports a large change's direction, and not its size. The other quantities are unchecked. Measured with Sr alone, in other stacks: the most negative of five caps of unknown dose (Kirsch et al., Applied Physics Letters, 2008), whose shifts were 0.25 to 0.6 V in size (Sivasubramani et al., VLSI Symposium 2007). No measured shift was compared for V.", "limits": "There is no silicon channel, gate metal or fixed charge, and the layer was put at the interface by hand. The potentials have no explicit long-range electrostatics. PET-MAD's energies favour large dipoles more than r²SCAN's do, so it probably exaggerates differences between layers. The slab's free faces can set its gap. The melt's height is fixed by an assumed volume for each oxide, which the added thickness mostly repeats.", "note": "This is one small glass. Its step scatters from glass to glass by 0.6 to 1.2 V, depending on the layer, so only the mean of many is a prediction. A state's shares are as the DFT code divides it among the atoms, and another division would give other shares.", "zero_of_the_shifts": "The blank only adds HfO₂ to HfO₂, which should shift nothing, yet its vacuum step lies 0.26 ± 0.05 V from that of the stack with no layer, for an unknown cause. So the zero of these shifts is unsure by about that much, and those from the blank were mostly more negative than the measured ones.", "threshold_shift_of_all_cells_V": {"mean": -0.378, "standard_error": 0.071, "cells": 126, "mean_from_the_stack_with_no_layer": -0.111}, "r2SCAN": {"vacuum_step_hafnia_less_silica_eV": -0.174, "slab_gap_eV": 2.182, "highest_filled_state_shares": {"O": 0.96, "Si": 0.0, "Hf": 0.04, "Sr": 0.0, "V": 0.0}, "lowest_empty_state_shares": {"O": 0.26, "Si": 0.0, "Hf": 0.03, "Sr": 0.0, "V": 0.7}, "threshold_shift_V": -1.208, "largest_force_left_eV_per_angstrom": 0.082, "dopants": {"Sr": {"effective_coordination_number": 5.78, "oxygen_bond_angstrom": 2.523, "share_of_its_oxygens_on_Si": 0.36, "share_of_its_oxygens_on_Hf": 0.55}, "V": {"effective_coordination_number": 3.93, "oxygen_bond_angstrom": 1.727, "share_of_its_oxygens_on_Si": 0.08, "share_of_its_oxygens_on_Hf": 0.8}}, "Si_O_Si_bridges": 46, "oxygens_on_one_Si": 4, "O_O_bonds": 0}, "structure_from_the_learned_potentials": {"cell_angstrom": [10.5, 10.5, 30.0], "elements": "O O O O O O O O Si O Si O O O Si O Si O O Si O Si O O Si Si Si O O O Si O O O Si O Si O O O Si O O O O O O O O Si Si Si Si O Si O O O O Si O O Si O Si O Si O O O Si Si Hf O O Hf Hf O O O O Hf O O O O O Hf O Hf O O O O Hf O O Hf O Hf O Hf O O O O O O Hf O O O O Hf Hf Hf O Hf O O Hf O O O Hf O Hf O O O Hf Hf O O Hf O Hf O O O Hf O Hf O O O O O O O O O Sr V V O O O O Sr V V V V O O O O O", "tags": "0010101011011011001010000001111001010101011010001010001011110011101010112121222212122121111211212112121222112222121121221121221221221121111212111111111111111111111111111", "positions_angstrom": [[5.346, 7.885, 5.629], [6.791, 5.822, 6.03], [8.59, 10.385, 10.491], [0.037, 2.566, 6.845], [5.975, 6.463, 11.912], [3.437, 4.273, 8.264], [8.39, 5.517, 12.276], [1.665, 0.792, 5.876], [3.641, 9.076, 11.323], [7.472, 2.131, 10.409], [1.586, 2.216, 6.639], [7.272, 5.216, 9.943], [0.481, 9.491, 10.757], [2.336, 8.826, 7.375], [8.265, 1.073, 9.435], [1.523, 3.197, 9.956], [7.77, 0.373, 6.477], [4.191, 5.452, 6.005], [6.25, 3.902, 11.924], [1.474, 7.513, 7.851], [5.513, 1.384, 11.98], [8.383, 5.905, 6.299], [7.542, 0.557, 8.073], [5.347, 9.317, 7.825], [9.937, 8.491, 6.089], [5.214, 8.133, 8.94], [2.143, 9.734, 6.014], [7.373, 4.592, 15.156], [5.004, 8.844, 12.161], [3.915, 8.516, 9.818], [9.916, 0.018, 11.417], [5.153, 6.782, 8.024], [8.458, 3.424, 8.164], [3.217, 2.364, 12.908], [2.932, 2.97, 9.079], [3.27, 0.153, 11.381], [5.375, 6.476, 6.427], [7.667, 8.492, 12.188], [8.534, 5.994, 7.924], [2.388, 8.177, 11.825], [9.028, 3.075, 6.666], [7.718, 2.257, 13.206], [9.699, 4.184, 10.085], [8.937, 9.77, 6.178], [0.031, 6.915, 11.47], [9.098, 7.178, 5.552], [3.725, 9.862, 5.573], [1.899, 6.135, 7.072], [9.792, 1.632, 9.125], [8.52, 4.809, 9.034], [6.277, 8.024, 11.592], [2.922, 4.879, 6.833], [5.168, 9.394, 6.196], [10.449, 7.977, 7.543], [8.575, 8.849, 13.472], [0.84, 8.941, 5.31], [6.443, 8.153, 9.974], [10.431, 1.66, 11.483], [9.584, 10.058, 12.946], [10.488, 2.724, 10.113], [6.382, 10.398, 5.764], [2.355, 1.893, 8.025], [1.08, 7.972, 10.871], [3.94, 2.433, 10.212], [6.771, 2.374, 11.871], [8.192, 1.866, 5.969], [3.943, 1.612, 11.651], [2.261, 3.598, 6.041], [1.524, 7.337, 9.448], [8.988, 4.465, 5.814], [9.794, 6.207, 12.727], [6.987, 5.272, 11.537], [3.908, 2.383, 24.265], [7.569, 9.309, 14.629], [2.619, 4.136, 24.635], [5.542, 5.241, 16.187], [1.242, 4.135, 23.165], [0.12, 9.386, 22.869], [7.9, 5.878, 22.675], [7.894, 9.38, 22.674], [2.935, 9.679, 20.157], [3.905, 9.383, 24.266], [7.194, 1.423, 18.493], [5.373, 5.884, 22.867], [5.059, 7.633, 24.686], [1.756, 4.021, 21.081], [2.646, 9.384, 22.683], [2.4, 5.944, 20.449], [5.421, 9.683, 19.202], [7.157, 2.274, 20.374], [8.807, 4.219, 17.687], [7.864, 7.632, 24.627], [9.076, 2.176, 19.724], [8.779, 7.958, 16.265], [1.242, 7.636, 23.167], [4.102, 4.75, 20.525], [2.614, 0.634, 24.637], [0.83, 9.428, 20.423], [1.287, 7.536, 21.017], [3.91, 5.883, 24.263], [7.53, 8.674, 18.244], [6.494, 4.135, 23.16], [6.801, 0.488, 21.093], [10.305, 7.636, 24.69], [5.061, 4.134, 24.688], [2.616, 7.636, 24.639], [9.383, 2.794, 15.405], [6.515, 4.089, 21.0], [9.153, 9.383, 24.258], [2.65, 5.887, 22.682], [0.123, 2.386, 22.869], [5.369, 9.386, 22.87], [4.192, 2.471, 16.955], [9.155, 2.384, 24.259], [5.392, 0.966, 17.678], [9.584, 8.821, 17.912], [5.056, 0.635, 24.69], [0.511, 2.653, 20.024], [7.863, 0.636, 24.623], [10.303, 0.634, 24.687], [2.386, 1.674, 17.41], [0.928, 9.346, 18.503], [7.866, 4.137, 24.636], [6.441, 7.618, 20.991], [6.486, 0.635, 23.158], [7.897, 2.392, 22.675], [7.286, 9.206, 20.227], [0.126, 5.886, 22.874], [10.308, 4.133, 24.689], [0.917, 0.859, 21.008], [1.24, 0.635, 23.165], [9.155, 5.882, 24.261], [7.033, 2.072, 16.119], [3.628, 5.753, 16.043], [6.489, 7.635, 23.157], [4.042, 7.255, 19.901], [5.824, 5.832, 20.043], [5.126, 2.041, 19.706], [9.344, 0.139, 17.093], [2.648, 2.381, 22.683], [8.932, 1.973, 17.528], [5.37, 2.386, 22.87], [3.703, 2.853, 20.81], [10.179, 4.577, 20.053], [0.103, 5.112, 13.545], [3.434, 8.099, 17.521], [0.458, 2.275, 17.983], [4.926, 3.737, 14.809], [6.032, 9.886, 16.582], [9.31, 9.194, 20.018], [7.804, 5.966, 19.618], [6.205, 7.151, 15.938], [0.732, 2.816, 13.595], [9.191, 5.366, 18.922], [2.574, 6.677, 17.05], [2.511, 2.388, 19.329], [2.17, 2.176, 15.431], [2.117, 5.763, 18.474], [4.722, 1.02, 14.773], [9.691, 5.764, 15.799], [3.902, 8.909, 19.089], [3.892, 2.37, 14.767], [7.762, 2.94, 14.893], [7.098, 8.58, 16.255], [9.42, 7.463, 13.747], [1.26, 7.056, 16.164], [5.668, 5.266, 18.119], [3.504, 0.126, 17.815], [9.97, 6.704, 18.222]]}, "structure_after_r2SCAN": {"cell_angstrom": [10.5, 10.5, 30.0], "elements": "O O O O O O O O Si O Si O O O Si O Si O O Si O Si O O Si Si Si O O O Si O O O Si O Si O O O Si O O O O O O O O Si Si Si Si O Si O O O O Si O O Si O Si O Si O O O Si Si Hf O O Hf Hf O O O O Hf O O O O O Hf O Hf O O O O Hf O O Hf O Hf O Hf O O O O O O Hf O O O O Hf Hf Hf O Hf O O Hf O O O Hf O Hf O O O Hf Hf O O Hf O Hf O O O Hf O Hf O O O O O O O O O Sr V V O O O O Sr V V V V O O O O O", "tags": "0010101011011011001010000001111001010101011010001010001011110011101010112121222212122121111211212112121222112222121121221121221221221121111212111111111111111111111111111", "positions_angstrom": [[5.346, 7.885, 5.629], [6.791, 5.822, 6.03], [8.663, 10.373, 10.45], [0.037, 2.566, 6.845], [6.048, 6.429, 11.933], [3.437, 4.273, 8.264], [8.471, 5.445, 12.201], [1.665, 0.792, 5.876], [3.679, 9.065, 11.344], [7.545, 2.136, 10.385], [1.586, 2.216, 6.639], [7.254, 5.18, 9.927], [0.563, 9.481, 10.646], [2.336, 8.826, 7.375], [8.313, 1.07, 9.416], [1.529, 3.234, 9.933], [7.77, 0.373, 6.477], [4.191, 5.452, 6.005], [6.322, 3.851, 11.952], [1.474, 7.513, 7.851], [5.602, 1.318, 11.876], [8.383, 5.905, 6.299], [7.542, 0.557, 8.073], [5.347, 9.317, 7.825], [9.937, 8.491, 6.089], [5.214, 8.133, 8.94], [2.143, 9.734, 6.014], [7.7, 4.531, 15.017], [5.045, 8.795, 12.162], [3.932, 8.532, 9.824], [10.011, -0.001, 11.347], [5.153, 6.782, 8.024], [8.458, 3.424, 8.164], [3.396, 2.323, 12.965], [2.932, 2.97, 9.079], [3.314, 0.14, 11.413], [5.375, 6.476, 6.427], [7.732, 8.465, 12.136], [8.534, 5.994, 7.924], [2.415, 8.164, 11.824], [9.028, 3.075, 6.666], [7.822, 2.15, 13.154], [9.715, 4.196, 10.059], [8.937, 9.77, 6.178], [0.076, 6.883, 11.368], [9.098, 7.178, 5.552], [3.725, 9.862, 5.573], [1.899, 6.135, 7.072], [9.831, 1.643, 9.102], [8.52, 4.809, 9.034], [6.324, 7.99, 11.586], [2.922, 4.879, 6.833], [5.168, 9.394, 6.196], [10.449, 7.977, 7.543], [8.712, 8.778, 13.38], [0.84, 8.941, 5.31], [6.45, 8.12, 9.964], [10.508, 1.643, 11.451], [9.729, 9.971, 12.858], [10.509, 2.735, 10.107], [6.382, 10.398, 5.764], [2.355, 1.893, 8.025], [1.138, 7.958, 10.835], [3.929, 2.421, 10.218], [6.847, 2.325, 11.853], [8.192, 1.866, 5.969], [4.021, 1.594, 11.66], [2.261, 3.598, 6.041], [1.597, 7.308, 9.426], [8.988, 4.465, 5.814], [9.889, 6.111, 12.615], [7.033, 5.224, 11.533], [4.421, 2.264, 24.157], [7.774, 9.254, 14.576], [3.132, 4.018, 24.527], [5.935, 5.143, 16.116], [1.756, 4.016, 23.057], [0.634, 9.267, 22.76], [8.413, 5.76, 22.566], [8.408, 9.262, 22.566], [3.469, 9.492, 20.105], [4.418, 9.264, 24.157], [7.687, 1.385, 18.408], [5.887, 5.766, 22.759], [5.572, 7.515, 24.578], [2.263, 3.88, 20.963], [3.16, 9.265, 22.574], [2.898, 5.833, 20.32], [5.993, 9.485, 19.238], [7.642, 2.179, 20.3], [9.391, 4.264, 17.506], [8.378, 7.513, 24.518], [9.532, 2.255, 19.648], [9.312, 8.118, 16.102], [1.755, 7.518, 23.059], [4.576, 4.582, 20.385], [3.127, 0.515, 24.528], [1.384, 9.38, 20.298], [1.805, 7.45, 20.872], [4.424, 5.764, 24.155], [8.124, 8.669, 18.151], [7.007, 4.016, 23.052], [7.363, 0.37, 20.99], [10.818, 7.517, 24.582], [5.574, 4.015, 24.579], [3.13, 7.518, 24.53], [9.621, 2.666, 15.281], [6.994, 3.983, 20.903], [9.666, 9.264, 24.15], [3.164, 5.768, 22.573], [0.636, 2.267, 22.761], [5.882, 9.267, 22.762], [4.403, 2.136, 16.875], [9.668, 2.266, 24.15], [5.815, 0.922, 17.685], [10.125, 8.925, 17.74], [5.57, 0.516, 24.581], [0.981, 2.59, 19.928], [8.376, 0.518, 24.514], [10.817, 0.516, 24.578], [2.59, 1.145, 17.422], [1.465, 9.807, 18.323], [8.379, 4.018, 24.527], [7.002, 7.482, 20.885], [7.0, 0.517, 23.049], [8.41, 2.274, 22.566], [7.872, 9.084, 20.181], [0.639, 5.768, 22.766], [10.821, 4.014, 24.58], [1.388, 0.755, 20.934], [1.753, 0.516, 23.057], [9.668, 5.764, 24.152], [7.26, 2.087, 16.117], [4.06, 5.722, 15.87], [7.002, 7.516, 23.048], [4.563, 7.072, 19.806], [6.299, 5.7, 19.952], [5.596, 1.889, 19.618], [9.778, 0.215, 16.945], [3.162, 2.263, 22.575], [9.363, 2.03, 17.424], [5.884, 2.267, 22.761], [4.136, 2.703, 20.683], [10.797, 4.604, 19.87], [0.24, 5.03, 13.41], [3.867, 7.938, 17.484], [0.878, 2.24, 17.905], [5.239, 3.524, 14.887], [6.464, 9.799, 16.619], [9.913, 9.12, 19.878], [8.281, 5.816, 19.451], [6.758, 7.037, 16.031], [1.031, 2.704, 13.632], [9.745, 5.381, 18.787], [2.996, 6.578, 16.927], [2.94, 2.1, 19.241], [2.427, 1.721, 15.452], [2.584, 5.639, 18.341], [5.04, 0.837, 14.62], [10.017, 5.87, 15.667], [4.463, 8.795, 19.008], [4.187, 2.139, 14.893], [7.981, 2.854, 14.821], [7.55, 8.547, 16.256], [9.52, 7.371, 13.628], [1.658, 7.031, 16.087], [6.099, 5.06, 18.025], [4.092, -0.159, 17.835], [10.433, 6.802, 18.146]]}, "run_times": ["melt and quench of 2 cells with the learned potential PET-MAD, 64 runs (169 atoms): 2,301 to 7,429 s each on 4 vCPUs (AMD EPYC, Intel Xeon).", "r²SCAN relaxation, 128 runs (169 atoms): 111 to 795 s each on 16 vCPUs (AMD EPYC, Intel Xeon).", "HSE06 single point, 4 runs (169 atoms): 723 to 1,147 s each on 16 vCPUs (AMD EPYC, Intel Xeon)."]}